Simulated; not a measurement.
{"formula": "Ba3Zn2As4", "space_group": "C2/m", "property": "electron–phonon coupling and superconductivity", "method": {"name": "An attempt at harmonic phonons and their coupling to the electrons by linear response in r²SCAN, without spin–orbit coupling, and then at the isotropic Eliashberg equations, with an assumed μ* of 0.13, the conventional value (arXiv:cond-mat/9604124), which we take at the phonons' root mean square energy", "program": "dft"}, "notes": ["The second relaxation and the linear response have no dispersion forces."], "caution": "Some of these results are doubtful; see the notes after them.", "values": {"electron_phonon_coupling_lambda": null, "superconducting_temperature_K": null}, "structure": {"cell": {"a": 16.849, "b": 4.467, "c": 7.201, "beta": 113.36}, "sites": [["Ba", "2a", 0, 0, 0], ["Ba", "4i", 0.1444, 0, 0.5835], ["Zn", "4i", 0.3297, 0, 0.0395], ["As", "4i", 0.2062, 0, 0.1625], ["As", "4i", 0.4887, 0, 0.3198]], "relaxed_in": "r²SCAN+rVV10", "starting_structure": "a measured one from the Crystallography Open Database"}, "ground_state": {"method": "r²SCAN+rVV10", "program": "dft", "energy_above_hull_meV_per_atom": 3, "magnetic_order": "none"}, "notes_on_the_results": {"notes": ["No value is given. It is a semimetal or a poor metal, with a plasma energy of 0.9 eV in r²SCAN, whose few carriers depend too much on the functional and the mesh.", "The run's numbers follow all the same. They may be far off.", "The DFT code relaxed the crystal again in r²SCAN, where its volume is 1.8% larger. Linear response gave its harmonic phonons and their coupling to the electrons, on a mesh that stands for a supercell 13 Å wide. The electrons' smearing of 0.4 eV, with which the phonons were calculated, can hide a weak charge-density wave. For the sums over the Fermi surface, the phonons and their coupling were interpolated onto a much denser mesh.", "Coupling: λ = 0.32, with 0.10 states per eV per atom at r²SCAN's Fermi level. The phonons that couple have a logarithmic mean of 11.5 meV and a root mean square of 13.7 meV, so λ⟨ω²⟩ = 60 meV². That product goes inversely as the mass of the atoms that move, so it weighs light atoms most, and compares the strength of scattering only between crystals of like masses. The highest phonon is 29.9 meV.", "Phonons under 11.4 meV give half of λ. By wavevector, the 5% of the zone that couples most strongly gives half. The three lowest of the 27 branches give 6%. By the atoms that move, Ba gives 0.13, Zn gives 0.05 and As gives 0.14.", "Transition: the isotropic Eliashberg equations give none down to 0.1 K with an assumed repulsion of μ* = 0.13, and 0.12 K with 0.10.", "The coupling makes the electrons 1 + λ = 1.32 times as heavy, and with that their heat capacity over the temperature is γ = 2.69 mJ/(mol K²) per formula unit. The bands alone give a plasma energy of E = 0.9 eV and a Fermi speed of v = 0.29 × 10⁶ m/s, in the mean over directions. With no isotropic transition, no gap, penetration depth or coherence length is given.", "With an eighth of the points on the mesh for the Fermi surface, λ comes out 5% lower. The density of states on the mesh for the Fermi surface is 9% above the converged one, so λ is probably about as much too high. The figure that is given for the states at the Fermi level is the converged one, and not the mesh's. The phonons' own mesh wasn't refined. The phonons were calculated directly at none of the wavevectors that would double the primitive cell, so an instability there could be missed.", "The remaining notes are on the crystal's structure and ground state.", "The ground state's bands, in r²SCAN+rVV10, touch or overlap only slightly, and that functional can close a real gap."], "on_the_method": {"known_error": "In our tests on 39 superconductors it gave 0.3 to 5.5 times the measured transition temperature, and typically 1.3 times, on 20 its λ was typically 1.5 times the value inferred from experiment, and a few metals that hardly superconduct, or don't, got transitions of up to 12 K. Those runs had passed the checks that this one failed."}}, "run_times": {"this_property": ["r²SCAN single point (9 atoms, 50 k-points): 11 s on 4 vCPUs (AMD EPYC).", "r²SCAN single point (9 atoms, 384 k-points): 14 s on 16 vCPUs (AMD EPYC).", "r²SCAN relaxation (9 atoms, 160 k-points, 5 steps): 14 s on 16 vCPUs (AMD EPYC).", "r²SCAN DFPT electron–phonon coupling with its ground state, Boltzmann resistivity and Eliashberg equations (9 atoms, 72 k-points, 9-point q-mesh, 1,944-point fine k- and q-mesh): 88 min on 60 vCPUs (Intel Xeon).", "Together these used 88 vCPU-hours."]}}